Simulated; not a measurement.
{"formula": "MgZn2O3", "space_group": "Imm2", "property": "point defect", "of": {"defect": "interstitial O"}, "method": {"name": "HSE06 supercell at one k-point, with the atoms held where r²SCAN left them after a search in PBEsol, and corrected for its size", "program": "VASP 6.6.1, with our DFT code for the band gap and the permittivities, and pydefect 0.10.1 for the correction"}, "notes": ["Charges from +2 to −2 were calculated, in a supercell of 54 atoms whose images lie 9.6 Å apart. There, at one mean-value k-point, away from Γ, VASP relaxed 18 defect structures with PBEsol, and then, with r²SCAN, the best at each charge that the defect held. A relaxation stops, often at its first step in the second functional, once it is predicted to gain under 4 meV more in the first or 8 meV in the second, and that gain is counted. One that runs out of steps may have up to 50 meV left. The size correction (after Kumagai and Oba) uses a static permittivity of 7.5 to 7.8 by axis.", "VASP then ran HSE06 on six of the defect's structures and on the perfect cell, with the atoms held. Those are the states that were stable in r²SCAN or might become so, and the hybrid hasn't tested any other charge. The valence-band top is the perfect cell's highest level, moved by r²SCAN's step from its k-point to the true top, and the gap of 3.2 eV is HSE06's by our DFT code.", "Only its likeliest places were calculated, so a lower one may have been missed. Only the nearest neighbours are listed, so longer bonds may be left out.", "The remaining notes are on the crystal's structure and ground state.", "The gap of an oxide of Zn, Cd, In or tetravalent Sn in r²SCAN is often half the real one."], "caution": "Some of these results are doubtful; see the notes after them.", "structure": {"cell": {"a": 3.231, "b": 9.662, "c": 4.536}, "sites": [["Mg", "2a", 0, 0, 0], ["Zn", "4d", 0, 0.3333, 0.9961], ["O", "2b", 0, 0.5, 0.7443], ["O", "4d", 0, 0.1656, 0.7481]], "relaxed_in": "r²SCAN", "starting_structure": "a calculated one from the Alexandria database"}, "values": {"host_band_gap_eV": 3.21, "stable_charges": [0, -2], "further_charges_may_be_stable": true, "transition_levels": [{"charges": "0/-2", "above_valence_band_eV": 3.2, "below_conduction_band_eV": 0.0}]}, "ground_state": {"method": "r²SCAN", "program": "our DFT code", "energy_above_hull_meV_per_atom": 47, "magnetic_order": "none"}, "notes_on_the_results": {"notes": ["As the Fermi level rises through the gap, the defect's charge goes from 0 to −2. (0/−2) lies 3.20 eV above the valence-band top and 0.00 eV below the conduction-band bottom. It takes more than one electron at once, but there the charge −1 lies 0.04 eV higher, so near that a negative U isn't shown. No positive state was found to be stable in the gap.", "Counting from the valence-band top, the study from r²SCAN's energies, in the same gap, has (0/−1) at 2.73 eV.", "At a charge of −2, it has 2 Zn at 1.87 Å and 2 Mg at 1.88 Å. At a charge of 0, it has 1 O at 1.50 Å, and one O atom has moved 0.9 Å away from it.", "At a charge of 0, HSE06 leaves a force of 1.1 eV/Å, net of any in the perfect cell, on an atom, so that state might gain up to some tenths of an eV by relaxing.", "That near the conduction-band bottom, and at so high a charge, (0/−2) may not lie in the gap at all, given the error of the correction for the cell's size.", "HSE06 often makes so wide a gap too narrow, by a few tenths of an eV or, in the widest, by over 2 eV, so levels may lie further from one edge or both than is given, and one just inside the true gap may be missed."], "on_the_method": {"known_error": "This sort of defect wasn't checked systematically, but donors' levels deeper than 0.1 eV were 0.3 eV from measured ones on average, and anion vacancies' 0.5 eV."}}, "run_times": {"this_property": ["Our DFT code, r²SCAN single point (6 atoms, 128 k-points): 6 s on 4 vCPUs (AMD EPYC).", "Our DFT code, HSE06 single point with band energies (6 atoms, 135 k-points, bands at 1 k-point): 20 s on 16 vCPUs (AMD EPYC).", "Our DFT code, r²SCAN single point with band energies (6 atoms, 243 k-points, bands at 4 k-points): 9 s on 4 vCPUs (AMD EPYC).", "Our DFT code, r²SCAN DFPT Γ-point phonons, permittivity and Born charges with their ground state (6 atoms, 192 k-points, further k-points of its own for the field's response): 48 s on 4 vCPUs (Intel Xeon 6975P-C).", "pydefect, finite-size charge corrections, 25 runs: 2 to 4 s each on 4 vCPUs, summing to 68 s.", "Its runs, timed or not, include those on the perfect crystal, and the semilocal search for the defect's structures."]}}